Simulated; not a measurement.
{"formula": "Sr2RuSbO6", "space_group": "P2_1/c", "property": "Bader charges", "method": {"name": "r²SCAN, with Bader's analysis of the density", "program": "our DFT code", "known_error": "In our tests on over 100 crystals, our DFT code's and VASP's mean charges of an element differed by 0.01 e in the median, and by about 0.3 e at most, in perchlorates, where our DFT code's match a calculation with all the electrons."}, "notes": ["A Bader charge is not an oxidation state: in a salt it's usually smaller, and in an alloy it also counts how the atoms share the space.", "Our own script averages the atoms' charges, and gives any maximum of the density on a bond between two like atoms of a non-metal or metalloid to those atoms.", "The values leave out spin–orbit coupling.", "The remaining notes are on the crystal's structure and ground state.", "The magnetic orders were compared without spin–orbit coupling, which is strong on Ru, and can change which is lowest.", "r²SCAN can choose the wrong magnetic order, or give one to a crystal that really has none."], "caution": "The crystal's structure or ground state is in some doubt; see the notes after the results.", "structure": {"cell": {"a": 5.634, "b": 5.679, "c": 9.719, "beta": 125.18}, "sites": [["Sr", "4e", 0.244, 0.0293, 0.7501], ["Ru", "2a", 0, 0, 0], ["Sb", "2d", 0.5, 0, 0.5], ["O", "4e", 0.1874, 0.205, 0.4664], ["O", "4e", 0.2582, 0.7176, 0.4672], ["O", "4e", 0.3186, 0.015, 0.253]], "relaxed_in": "r²SCAN", "starting_structure": "a calculated one from the Alexandria database"}, "values": {"mean_charges_e": {"Sr": 1.63, "Ru": 1.57, "Sb": 3.0, "O": -1.3}, "mean_basin_volumes_Å3": {"Sr": 15.5, "Ru": 12.0, "Sb": 8.9, "O": 12.5}}, "ground_state": {"method": "r²SCAN", "program": "our DFT code", "energy_above_hull_meV_per_atom": 73, "magnetic_order": "antiferromagnetic"}, "notes_on_the_results": {"notes": ["The remaining notes are on the crystal's structure and ground state.", "Without a U, the gap in r²SCAN of a compound with moments on an open d shell can be several times too narrow."]}, "run_times": {"this_property": ["Our DFT code, r²SCAN single point with Bader charges (40 atoms, 80 k-points, spin-polarised): 80 s on 16 vCPUs (AMD EPYC)."]}}